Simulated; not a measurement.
{"formula": "FeOF", "space_group": "P4_2/m", "property": "lattice thermal conductivity", "of": {"temperature_K": 600}, "method": {"name": "the phonons' Boltzmann equation with three-phonon, four-phonon and isotope scattering but none by spins, and wave-like tunnelling between branches, on forces from r²SCAN+U", "program": "The DFT code, phono3py 4.13 and FourPhonon 1.3, with our own scripts for the force constants", "known_error": "In our test of r²SCAN near 300 K on 7 crystals with such strongly damped phonons, it was typically a factor of 1.4 from the measured value, and mostly too low. None of those was a metal or a magnet, or held hydrogen."}, "notes": ["The crystal is taken as perfectly ordered, and any mixing of its elements on one kind of site, as in a solid solution, would usually lower the conductivity, and greatly if their masses differ widely.", "The conductivity is a mean over directions, for the perfect lattice as it is at 0 K, whether or not that survives to this temperature.", "The force constants were fitted to the forces in 118 randomly displaced supercells, with Born charges found by perturbation theory with PBEsol+U, on the crystal as relaxed in that, with a U of 3.5 eV on Fe.", "The forces are those of the antiferromagnetic state that was calculated, at 0 K. Heat that the spins carry is left out, and so is their scattering of phonons. That scattering would lower the lattice's part, above all where the spins are disordered. In our test at 300 K, MnF₂, MnO and MnTe, and NiO and Fe₂O₃ with a U, came out at 0.7 to 1.4 times their measured conductivities, but Cr₂O₃ at 3.4 times.", "The strongest bonds set the cubic forces' share, which says little of a loosely held atom.", "The carriers' medians are weighted by the heat that each mode carries, and that of the free path needn't be the product of the other two. These medians follow whichever modes still carry the heat, so more scattering can raise them.", "Branches are counted from the lowest at each wavevector.", "The phonons' mesh has 735 wavevectors, and a listed mode's share of the heat is that of all its equivalent wavevectors together. The modes nearest Γ also stand for the longer waves that the mesh misses, so their shares, and those of the lowest frequencies, depend on the mesh.", "Tunnelling between branches is in the conductivity, and is left out of the shares of the heat and of the medians.", "The heat capacity and the diffusivity too are the vibrations' alone.", "Wavevectors q are in the reciprocal axes of the conventional cell.", "The remaining notes are on the crystal's structure and ground state.", "In our tests on oxides, the gap in r²SCAN with a U missed measured ones by 0.5 eV on average, and was about as often too wide as too narrow.", "r²SCAN+U can choose the wrong magnetic order, or give one to a crystal that really has none."], "caution": "Some of these results are doubtful; see the notes after them.", "structure": {"cell": {"a": 6.567, "c": 3.038}, "sites": [["Fe", "4j", 0.2267, 0.2371, 0], ["O", "4j", 0.2596, 0.9515, 0], ["F", "4j", 0.2638, 0.5537, 0]], "relaxed_in": "r²SCAN+U (U = 2.5 eV on Fe)", "starting_structure": "a calculated one from the Materials Project"}, "values": {"conductivity_W_per_m_K": 4.0, "conductivity_by_axis_W_per_m_K": {"a": 3.2, "b": 3.2, "c": 5.6}, "isotopically_pure_conductivity_W_per_m_K": 4.0, "conductivity_in_100_nm_grains_W_per_m_K": 3.5, "conductivity_by_axis_within_one_100_nm_grain_W_per_m_K": {"a": 2.7, "b": 2.7, "c": 5.0}, "frequency_below_which_heat_is_carried_in_100_nm_grains_cm-1": {"50%": 117, "90%": 275}, "percent_of_heat_by_the_lowest_three_branches_in_100_nm_grains": 53, "lattice_thermal_diffusivity_mm2_per_s": 1.1, "isochoric_heat_capacity_MJ_per_m3_K": 3.56, "heat_carriers": {"median_free_path_nm": 5.8, "median_speed_km_per_s": 3.4, "median_lifetime_ps": 1.6, "percent_of_heat_capacity_that_carries_half_the_heat": 1.8}, "frequency_below_which_heat_is_carried_cm-1": {"50%": 103, "90%": 253}, "percent_of_heat_by_frequency_cm-1": {"0 to 50": 18, "50 to 100": 31, "100 to 150": 20, "150 to 200": 13, "200 to 250": 7, "250 to 300": 3, "300 to 350": 2, "350 to 400": 1, "over 400": 4}, "percent_of_heat_by_branch": {"1": 25, "2": 18, "3": 16, "4": 4, "5": 5, "6": 3, "7 to 36": 29}, "modes_that_carry_the_most_heat": [{"branch": 1, "at": "q = (1/7, 0, 0)", "equivalent_wavevectors": 4, "frequency_cm-1": 19, "speed_km_per_s": 2.7, "lifetime_ps": 70, "percent_of_heat": 4.7}, {"branch": 3, "at": "q = (0, 0, 1/15)", "equivalent_wavevectors": 2, "frequency_cm-1": 59, "speed_km_per_s": 8.0, "lifetime_ps": 9.3, "percent_of_heat": 2.8}, {"branch": 1, "at": "q = (1/7, 0, 1/15)", "equivalent_wavevectors": 8, "frequency_cm-1": 33, "speed_km_per_s": 3.4, "lifetime_ps": 14, "percent_of_heat": 2.5}, {"branch": 2, "at": "q = (1/7, 0, 0)", "equivalent_wavevectors": 4, "frequency_cm-1": 27, "speed_km_per_s": 3.7, "lifetime_ps": 19, "percent_of_heat": 2.5}, {"branch": 3, "at": "q = (1/7, 0, 1/15)", "equivalent_wavevectors": 8, "frequency_cm-1": 76, "speed_km_per_s": 6.9, "lifetime_ps": 3.0, "percent_of_heat": 2.4}, {"branch": 3, "at": "q = (1/7, 0, 0)", "equivalent_wavevectors": 4, "frequency_cm-1": 55, "speed_km_per_s": 7.3, "lifetime_ps": 4.5, "percent_of_heat": 2.2}, {"branch": 2, "at": "q = (1/7, 0, 1/15)", "equivalent_wavevectors": 8, "frequency_cm-1": 45, "speed_km_per_s": 4.2, "lifetime_ps": 5.9, "percent_of_heat": 1.7}, {"branch": 1, "at": "q = (1/7, 1/7, 1/15)", "equivalent_wavevectors": 8, "frequency_cm-1": 47, "speed_km_per_s": 3.7, "lifetime_ps": 8.5, "percent_of_heat": 1.7}], "heat_capacity_weighted_anharmonic_linewidth_percent_of_frequency": 4.8, "cubic_forces_at_classical_thermal_displacements_percent_of_harmonic": 22, "four_phonon_percent_of_heat_carrying_phonons_scattering": 12, "tunnelling_percent_of_conductivity": 16}, "ground_state": {"method": "r²SCAN+U", "program": "dft", "energy_above_hull_meV_per_atom": 2, "magnetic_order": "antiferromagnetic"}, "notes_on_the_results": {"notes": ["The conductivity would be 13% higher without four-phonon scattering, and unchanged in the relaxation-time approximation.", "Our own correction for the longest sound waves, which phono3py's mesh samples poorly, gives 9% of the conductivity.", "The grains' walls are taken to scatter every phonon. The conductivity in grains includes 0.64 W/(m K) of tunnelling, which was calculated again with the walls' scattering added to the modes' widths. The values by axis within one grain include tunnelling.", "Tunnelling isn't calculated again for the mean values without four-phonon scattering and with one isotope of each element, but is held at 0.64 W/(m K).", "By the fitted force constants, the lowest optical mode at Γ is 95 cm⁻¹, moving the atoms mostly perpendicular to c, with 82% of its kinetic energy on Fe and 11% on O; and the lowest mode of the waves that double the cell, at X, is 62 cm⁻¹, moving the atoms mostly perpendicular to c, with 69% of its kinetic energy on Fe, 19% on O and 12% on F. A mode can be low because its atoms are heavy, so these shares needn't show which atom is held most loosely.", "At 600 K its phonons are strongly damped. Heat then also shifts their frequencies, which is left out, and can change the value by a third or more.", "A separate calculation of its harmonic spectrum, by frozen waves, found no imaginary mode at its own wavevectors."]}, "run_times": {"this_property": ["Drawing of randomly displaced supercells: 2 s on 4 vCPUs (AMD EPYC).", "r²SCAN+U single point, 92 runs (spin-polarised): from 7 s (48 atoms, 2×2×2 k-mesh) to 52 s (60 atoms, 12 k-points) on 16 vCPUs, summing to 25 min.", "r²SCAN+U single point, 30 runs (spin-polarised): from 12 s to 43 s (both of those: 36 atoms, 2×2×2 k-mesh) on 4 vCPUs, summing to 13 min.", "PBEsol+U single point, 2 runs (12 atoms, spin-polarised): 9 s (72 k-points) and 20 s (300 k-points) on 4 vCPUs (AMD EPYC).", "PBEsol+U relaxation (12 atoms, 72 k-points, spin-polarised, 6 steps): 19 s on 4 vCPUs (Intel Xeon).", "PBEsol+U single point with band energies, 3 runs (12 atoms, 300 k-points, spin-polarised): from 9 s (bands at 54 k-points) to 13 s (bands at 156 k-points) on 16 vCPUs, summing to 33 s.", "PBEsol+U DFPT permittivity and Born charges with their ground state (12 atoms, 108 k-points, further k-points of its own for the field's response, spin-polarised): 38 s on 16 vCPUs (Intel Xeon).", "phono3py and FourPhonon, phonon Boltzmann transport with three-phonon scattering and randomly sampled four-phonon processes, after a fit of force constants to given forces (12 atoms, 735 three-phonon q-points): 2.6 min on 16 vCPUs (Intel Xeon).", "Together these used 8.6 vCPU-hours."]}}